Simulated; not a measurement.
{"formula": "Sb2Te2Se", "space_group": "R-3m", "property": "relaxed structure and ground state", "method": {"name": "PBE+D3", "program": "dft", "in_general": "The crystal is relaxed with density functional theory in a plane-wave PAW code, using PBE+D3, with spin. That is PBE, a GGA functional, with the D3(BJ) correction for dispersion forces. DFT starts from a learned potential's guess (PET-MAD or PET-OMat) where that lies near the starting structure, and from the starting structure too where the guess goes far. A few collinear magnetic orders are tried wherever a moment survives, and the relaxation keeps the starting symmetry unless such an order lowers it. All this is at 0 K, for perfectly ordered crystals, without zero-point energy, spin–orbit coupling or a Hubbard U."}, "structure": {"cell": {"a": 4.186, "c": 29.442}, "sites": [["Sb", "6c", 0, 0, 0.3935], ["Te", "6c", 0, 0, 0.2138], ["Se", "3a", 0, 0, 0]], "relaxed_in": "PBE+D3", "starting_structure": "a measured one from the Crystallography Open Database", "before_relaxation": {"space_group": "R-3m", "cell": {"a": 4.188, "c": 29.937}, "sites": [["Sb", "6c", 0, 0, 0.3942], ["Te", "6c", 0, 0, 0.2146], ["Se", "3a", 0, 0, 0]]}}, "values": {"volume_Å3_per_atom": 29.79, "density_g_per_cm3": 6.44, "formation_energy_eV_per_atom": -0.189, "band_gap_eV": 0.0, "magnetic_order": "none"}, "measured": ["Measured at 302 K: a = 4.188 Å and c = 29.937 Å (Anderson and Krause, Acta Crystallographica B, 1974; COD 9007591). The relaxed volume is 1.8% smaller. In the measured cell, the relaxed fractional coordinates put every atom within 0.03 Å of its measured place."], "notes_on_the_results": {"notes": ["Relaxed Sb₂Te₂Se: space group R-3m, 5 atoms in the primitive cell, 29.79 Å³ per atom, 6.44 g/cm³", "Neighbours: Sb has 3 Te at 2.98 Å and 3 Se at 3.00 Å [SbTe₃Se₃ octahedron]. Te has 3 Sb at 2.98 Å. Se has 6 Sb at 3.00 Å.", "The strongest bonds, judged by their lengths, form layers, and the shortest contact between those is Te–Te at 3.68 Å.", "DFT ends in this structure both from the starting structure and from a learned potential's guess.", "Formation energy: −0.189 eV per atom, from rhombohedral Sb (space group R-3m), trigonal Te (space group P3_121) and trigonal Se (space group P3_121).", "Magnetism: no moments survive from a start with parallel spins.", "Band gap (PBE+D3): none, or under 0.05 eV, as the valence and conduction bands touch or nearly do. They are at most 0.02 eV apart, and the search goes no further. The density of states at the Fermi level, averaged over about 0.1 eV, is under 0.02 per eV per atom."]}, "run_times": {"this_calculation": ["PBE+D3 single point, 4 runs (5 atoms): from 3 s (100 k-points, spin-polarised, light settings) to 5 s (100 k-points, spin-polarised) on 4 vCPUs (AMD EPYC), summing to 15 s.", "PBE+D3 relaxation, 4 runs (5 atoms): from 5 s (100 k-points, 3 steps) to 15 s (338 k-points, 6 steps) on 4 vCPUs (AMD EPYC), summing to 33 s.", "PBE+D3 single point with band energies, 6 runs (5 atoms, 200 k-points): from 5 s (bands at 35 k-points) to 7 s (bands at 88 k-points) on 4 vCPUs (AMD EPYC), summing to 35 s.", "PBE+D3 single point with band energies (5 atoms, 200 k-points, bands at 597 k-points): 8 s on 16 vCPUs (AMD EPYC).", "s-dftd3, D3 dispersion energies at several volumes (5 atoms): 1 s on 4 vCPUs (AMD EPYC).", "Together these used 7.7 vCPU-minutes."]}}